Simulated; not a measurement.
{"material": "amorphous P₀.₈Be₀.₂O₂.₂ on InAlAs₂", "family": "amorphous insulators on silicon, germanium and other cubic channels", "design": {"channel": "InAlAs2", "host": "P", "guest": "Be", "share": 0.2, "nitrogen": 0}, "what": "one periodic stack of amorphous P₀.₈Be₀.₂O₂.₂ and InAlAs₂(001), with two interfaces", "formula": "Al24Be10In24As40O122P40", "method": "A stack is periodic, with two abrupt interfaces on InAlAs₂(001), and has no native oxide, interlayer, hydrogen or fixed charge. Both of the channel's faces end in Al and In. The insulator has just enough extra anions to take the electrons of the faces' cut bonds. The channel is an unstrained, ordered cell of eight atoms, and not a random alloy. The insulator was melted and quenched between the faces by the learned potential PET-MAD, with every mass set to 25 u, under restraints that keep the channel whole, its back bonds free of anions, the anions apart and the film unpolarised. Then r²SCAN relaxed it for up to about eight steps at one k-point, with the channel's inner planes held, and lined up the two sides by the potentials at their atoms. The insulator's edges are medians over 6 cells of the glass alone, which PET-MAD quenched and r²SCAN relaxed. They are from PBE0 with 1/ε∞ of exact exchange, in one snapshot of PET-MAD's zero-point and 300 K vibrations. The channel's edges are HSE06's at r²SCAN's lattice, with the valence edge raised as spin–orbit coupling raises r²SCAN's. The code is our DFT code, but for the channel's lattice and spin–orbit shift and the glass's ε∞, which are VASP's.", "check_against_measurements": {"summary": "This method failed its check, against internal photoemission from one group on 12 channels and photoemission from seven groups on silicon. Between channels, a change in the insulator's conduction edge over the channel's valence edge was 0.68 eV off (root mean square), where 0.5 was allowed and predicting no change gives 0.70. A change of insulator was 0.69 eV off for electrons, against 0.64, and 0.87 for holes, against 0.92. Without silica, both were about twice as far off as predicting no change. Against internal photoemission, the conduction edges of insulators other than silica lay 0.5 eV too low on silicon, on average, and 0.5 eV too high on germanium. Barriers for holes were 0.7 eV too high on average, and Al₂O₃'s and HfO₂'s on silicon 0.9 to 2.3 eV too high. Nine of the alloy channels weren't compared, SiGe among them. The channel's gap, which the barrier for electrons subtracts, is unchecked, as are the density, the permittivity and the bonds.", "properties": {}}, "caveats": ["The potential feels no long-range field, and it sets where the ions near the interface end up, and so the interface's dipole. Melting eight pairs again in r²SCAN moved their mean barriers by up to 0.7 eV, and the standard errors leave that out.", "A stack has a gap if r²SCAN gives it over 0.3 eV at its one k-point. The others are averaged in, and the mean is unsound if they are the majority.", "By our own rule, a cell is partly crystallised if its cations' strongest Bragg peak is over half a perfect crystal's. Glassy ones have 0.15 to 0.4 of it, and some lie between.", "The hybrid's gaps of these glasses can miss those of real films by about 2 eV either way. Silica's is 9.9 eV against a measured 8.9 (Afanas'ev and Stesmans, 2000)."], "this_stack": {"electron_barrier_ev": 2.113, "hole_barrier_ev": 6.007, "r2scan_gap_at_one_k_point_ev": 1.635}, "mean_of_all_stacks": {"electron_barrier_ev": 3.425, "hole_barrier_ev": 4.693, "percent_with_a_gap": 50.0}, "partly_crystallised": false, "strongest_bragg_peak_of_the_cations": 0.206, "mean_atom_of_the_channel_faces": {"bonds_to_insulator_anions": 2.312, "bonds_to_insulator_cations": 0.062, "bonds_along_the_face": 0.0, "share_with_under_four_bonds": 0.125}, "largest_force_left_ev_angstrom": 0.213, "quench_ps": 14.1, "structure_from_learned_potential": {"lattice_angstrom": [[11.771, 0.0, 0.0], [0.0, 11.771, 0.0], [0.0, 0.0, 36.468]], "sites_fractional": [["Al", 0.9988, 0.0061, 0.4112], ["In", 0.2422, 0.255, 0.3812], ["Al", 0.0246, 0.5708, 0.4172], ["In", 0.2647, 0.7512, 0.4088], ["Al", 0.4994, 0.0213, 0.4166], ["In", 0.7173, 0.2149, 0.3907], ["Al", 0.4993, 0.5449, 0.426], ["In", 0.7568, 0.7858, 0.3981], ["As", 0.0817, 0.3825, 0.3617], ["As", 0.3948, 0.1139, 0.3625], ["As", 0.1208, 0.8793, 0.3663], ["As", 0.3966, 0.6232, 0.3662], ["As", 0.5985, 0.3831, 0.3669], ["As", 0.888, 0.1081, 0.3596], ["As", 0.6024, 0.8859, 0.3594], ["As", 0.8893, 0.63, 0.3668], ["Al", 0.9926, 0.2444, 0.3216], ["In", 0.2504, 0.9955, 0.3225], ["Al", 0.0042, 0.7533, 0.3244], ["In", 0.2471, 0.4994, 0.3255], ["Al", 0.503, 0.2541, 0.3232], ["In", 0.746, 0.9927, 0.3203], ["Al", 0.5017, 0.7489, 0.323], ["In", 0.7474, 0.4953, 0.3258], ["As", 0.1142, 0.125, 0.2824], ["As", 0.3858, 0.375, 0.2824], ["As", 0.1142, 0.625, 0.2824], ["As", 0.3858, 0.875, 0.2824], ["As", 0.6142, 0.125, 0.2824], ["As", 0.8858, 0.375, 0.2824], ["As", 0.6142, 0.625, 0.2824], ["As", 0.8858, 0.875, 0.2824], ["Al", 0.0, 0.0, 0.2421], ["In", 0.25, 0.25, 0.2421], ["Al", 0.0, 0.5, 0.2421], ["In", 0.25, 0.75, 0.2421], ["Al", 0.5, 0.0, 0.2421], ["In", 0.75, 0.25, 0.2421], ["Al", 0.5, 0.5, 0.2421], ["In", 0.75, 0.75, 0.2421], ["As", 0.1142, 0.375, 0.2017], ["As", 0.3858, 0.125, 0.2017], ["As", 0.1142, 0.875, 0.2017], ["As", 0.3858, 0.625, 0.2017], ["As", 0.6142, 0.375, 0.2017], ["As", 0.8858, 0.125, 0.2017], ["As", 0.6142, 0.875, 0.2017], ["As", 0.8858, 0.625, 0.2017], ["Al", 0.0, 0.25, 0.1614], ["In", 0.25, 0.0, 0.1614], ["Al", 0.0, 0.75, 0.1614], ["In", 0.25, 0.5, 0.1614], ["Al", 0.5, 0.25, 0.1614], ["In", 0.75, 0.0, 0.1614], ["Al", 0.5, 0.75, 0.1614], ["In", 0.75, 0.5, 0.1614], ["As", 0.1142, 0.125, 0.121], ["As", 0.3858, 0.375, 0.121], ["As", 0.1142, 0.625, 0.121], ["As", 0.3858, 0.875, 0.121], ["As", 0.6142, 0.125, 0.121], ["As", 0.8858, 0.375, 0.121], ["As", 0.6142, 0.625, 0.121], ["As", 0.8858, 0.875, 0.121], ["Al", 0.0015, 0.001, 0.0806], ["In", 0.266, 0.2382, 0.0803], ["Al", 0.9938, 0.5087, 0.0843], ["In", 0.2468, 0.7579, 0.0792], ["Al", 0.5064, 0.996, 0.0785], ["In", 0.7571, 0.2407, 0.0794], ["Al", 0.5043, 0.4935, 0.079], ["In", 0.7476, 0.7477, 0.081], ["As", 0.1191, 0.3806, 0.0527], ["As", 0.3924, 0.1154, 0.0343], ["As", 0.1096, 0.8839, 0.0373], ["As", 0.385, 0.6243, 0.0418], ["As", 0.6247, 0.3632, 0.036], ["As", 0.8999, 0.1245, 0.0363], ["As", 0.6152, 0.8658, 0.0384], ["As", 0.9011, 0.6393, 0.0439], ["Al", 0.0234, 0.2789, 0.0049], ["In", 0.1991, 0.0503, 0.9959], ["Al", 0.0383, 0.7505, 0.9848], ["In", 0.2386, 0.4954, 0.0063], ["Al", 0.5425, 0.2074, 0.9946], ["In", 0.8082, 0.9349, 0.0069], ["Al", 0.4825, 0.7221, 0.9907], ["In", 0.7932, 0.4842, 0.0094], ["O", 0.8085, 0.1877, 0.9456], ["O", 0.9455, 0.7634, 0.5579], ["O", 0.6076, 0.5928, 0.9158], ["P", 0.2056, 0.0907, 0.6081], ["O", 0.6851, 0.8346, 0.4486], ["O", 0.3468, 0.7916, 0.7863], ["P", 0.2248, 0.1022, 0.7821], ["O", 0.9129, 0.8208, 0.9716], ["P", 0.1168, 0.7276, 0.751], ["O", 0.0496, 0.0386, 0.9479], ["O", 0.368, 0.5424, 0.45], ["O", 0.7461, 0.3804, 0.4925], ["O", 0.4239, 0.633, 0.8887], ["O", 0.3085, 0.8016, 0.9093], ["P", 0.6961, 0.6583, 0.9436], ["P", 0.101, 0.2665, 0.7402], ["O", 0.9122, 0.8849, 0.896], ["O", 0.4879, 0.2275, 0.8282], ["P", 0.8869, 0.1918, 0.4556], ["O", 0.2939, 0.3434, 0.686], ["O", 0.5002, 0.2659, 0.9524], ["Be", 0.2415, 0.7741, 0.8156], ["P", 0.0063, 0.7471, 0.5241], ["O", 0.7916, 0.0108, 0.8543], ["Be", 0.8734, 0.2014, 0.7372], ["P", 0.2787, 0.8452, 0.9495], ["O", 0.3405, 0.7814, 0.5306], ["O", 0.2687, 0.7004, 0.8499], ["P", 0.5626, 0.7969, 0.4531], ["O", 0.2708, 0.9733, 0.948], ["O", 0.2081, 0.2207, 0.6361], ["P", 0.9959, 0.8313, 0.4501], ["O", 0.4506, 0.441, 0.9183], ["O", 0.8543, 0.1912, 0.6965], ["O", 0.0166, 0.8129, 0.7401], ["P", 0.6543, 0.2401, 0.7521], ["O", 0.1143, 0.0238, 0.6239], ["O", 0.9005, 0.8854, 0.4257], ["O", 0.9078, 0.488, 0.7356], ["O", 0.7219, 0.527, 0.7649], ["P", 0.2518, 0.7213, 0.508], ["O", 0.6257, 0.9035, 0.7166], ["O", 0.6668, 0.5451, 0.6969], ["Be", 0.1731, 0.2885, 0.9453], ["O", 0.3043, 0.5362, 0.7539], ["O", 0.2027, 0.9008, 0.8349], ["P", 0.4416, 0.3069, 0.5343], ["O", 0.9528, 0.8206, 0.4906], ["O", 0.3477, 0.3914, 0.5305], ["O", 0.7729, 0.2024, 0.7637], ["O", 0.6421, 0.3209, 0.7936], ["O", 0.1358, 0.732, 0.7913], ["O", 0.013, 0.6232, 0.5072], ["O", 0.7591, 0.7462, 0.9218], ["O", 0.7733, 0.9711, 0.9488], ["P", 0.7386, 0.1622, 0.6796], ["P", 0.4415, 0.2196, 0.7877], ["O", 0.4118, 0.4132, 0.6325], ["O", 0.4735, 0.2822, 0.5731], ["O", 0.0584, 0.5966, 0.9804], ["O", 0.4778, 0.8777, 0.4323], ["O", 0.0312, 0.7149, 0.4361], ["O", 0.4179, 0.0875, 0.4537], ["O", 0.6056, 0.3842, 0.8599], ["Be", 0.0377, 0.4998, 0.7337], ["O", 0.7493, 0.0215, 0.6736], ["O", 0.2233, 0.6016, 0.912], ["O", 0.5439, 0.1654, 0.7647], ["O", 0.6903, 0.1894, 0.8462], ["P", 0.8496, 0.3345, 0.5173], ["O", 0.7205, 0.8169, 0.6629], ["O", 0.8194, 0.2811, 0.5514], ["O", 0.8076, 0.6112, 0.4844], ["O", 0.5869, 0.4647, 0.4566], ["O", 0.1417, 0.2175, 0.9831], ["O", 0.1423, 0.4215, 0.9577], ["O", 0.5525, 0.3602, 0.5158], ["Be", 0.4558, 0.3024, 0.6144], ["O", 0.3112, 0.3757, 0.4162], ["P", 0.2629, 0.4699, 0.44], ["P", 0.7312, 0.909, 0.6937], ["O", 0.1106, 0.3912, 0.7367], ["O", 0.396, 0.3218, 0.7713], ["P", 0.4092, 0.0911, 0.6534], ["P", 0.7262, 0.0944, 0.945], ["O", 0.6386, 0.3574, 0.73], ["O", 0.5226, 0.5251, 0.7503], ["O", 0.4213, 0.696, 0.7271], ["O", 0.9987, 0.9746, 0.8396], ["O", 0.0896, 0.617, 0.7334], ["O", 0.9928, 0.2147, 0.7531], ["P", 0.0264, 0.4879, 0.9565], ["O", 0.1355, 0.7795, 0.5231], ["O", 0.2467, 0.5973, 0.5188], ["O", 0.7398, 0.6716, 0.6133], ["O", 0.1616, 0.1054, 0.8213], ["O", 0.7035, 0.2125, 0.6454], ["Be", 0.6634, 0.1192, 0.4622], ["O", 0.6223, 0.7172, 0.9727], ["O", 0.1955, 0.2251, 0.7678], ["O", 0.9713, 0.5097, 0.9217], ["Be", 0.8446, 0.8454, 0.9343], ["O", 0.3759, 0.4019, 0.9838], ["O", 0.8404, 0.887, 0.7167], ["P", 0.4603, 0.0806, 0.4934], ["P", 0.9074, 0.985, 0.8718], ["O", 0.6139, 0.2548, 0.4581], ["O", 0.6485, 0.167, 0.7123], ["O", 0.5772, 0.0021, 0.8472], ["P", 0.6677, 0.0682, 0.8633], ["O", 0.7655, 0.5634, 0.9592], ["Be", 0.4311, 0.8574, 0.5136], ["P", 0.4005, 0.3471, 0.9472], ["O", 0.944, 0.0994, 0.8904], ["O", 0.3288, 0.0366, 0.6253], ["O", 0.1348, 0.2104, 0.7018], ["O", 0.9668, 0.4969, 0.4544], ["O", 0.2295, 0.1368, 0.5719], ["O", 0.1677, 0.7881, 0.9609], ["Be", 0.2663, 0.4724, 0.51], ["O", 0.4635, 0.1975, 0.64], ["O", 0.6593, 0.086, 0.9056], ["O", 0.9514, 0.4016, 0.9834], ["P", 0.6093, 0.2932, 0.8335], ["O", 0.2585, 0.7468, 0.4672], ["P", 0.0599, 0.1072, 0.9144], ["P", 0.1319, 0.997, 0.8452], ["O", 0.1443, 0.0375, 0.8853], ["P", 0.9137, 0.5491, 0.489], ["O", 0.3988, 0.9009, 0.7286], ["P", 0.8853, 0.811, 0.7507], ["O", 0.5546, 0.6793, 0.4342], ["O", 0.9138, 0.7198, 0.6594], ["O", 0.8381, 0.6901, 0.7404], ["O", 0.8428, 0.2785, 0.4285], ["O", 0.5257, 0.794, 0.4929], ["O", 0.223, 0.7804, 0.7296], ["P", 0.2391, 0.2299, 0.6759], ["O", 0.6326, 0.1028, 0.9749], ["O", 0.6337, 0.082, 0.4205], ["P", 0.6415, 0.4936, 0.732], ["O", 0.237, 0.5298, 0.6546], ["O", 0.3554, 0.1142, 0.7912], ["O", 0.414, 0.1973, 0.5119], ["O", 0.9167, 0.4503, 0.5195], ["O", 0.8567, 0.8597, 0.7859], ["P", 0.2905, 0.6783, 0.8894], ["P", 0.4047, 0.5613, 0.7327], ["O", 0.5882, 0.0735, 0.4951], ["P", 0.3484, 0.7959, 0.7454], ["O", 0.7962, 0.1121, 0.4696], ["O", 0.0948, 0.2283, 0.9137], ["O", 0.3779, 0.8171, 0.9752], ["O", 0.9913, 0.1267, 0.4415], ["O", 0.4066, 0.9857, 0.5151], ["P", 0.8021, 0.7254, 0.6427], ["Be", 0.502, 0.9374, 0.7062], ["O", 0.3232, 0.1322, 0.6867], ["O", 0.4384, 0.6117, 0.9578], ["O", 0.9037, 0.5862, 0.7987], ["O", 0.0858, 0.9229, 0.4465], ["O", 0.4871, 0.0064, 0.6707], ["P", 0.4786, 0.5696, 0.9213], ["O", 0.4188, 0.5101, 0.6929], ["O", 0.1766, 0.5503, 0.4196], ["P", 0.8517, 0.5687, 0.7631], ["O", 0.192, 0.0066, 0.7596], ["P", 0.6218, 0.3629, 0.4787], ["P", 0.3349, 0.4592, 0.6621], ["O", 0.2085, 0.4253, 0.4749], ["O", 0.9294, 0.2635, 0.4905], ["O", 0.3002, 0.2908, 0.9296]]}, "structure_after_r2scan": {"lattice_angstrom": [[11.771, 0.0, 0.0], [0.0, 11.771, 0.0], [0.0, 0.0, 36.468]], "sites_fractional": [["Al", 0.9817, 0.0317, 0.4137], ["In", 0.2373, 0.2667, 0.3833], ["Al", 0.0053, 0.598, 0.4226], ["In", 0.251, 0.7639, 0.4083], ["Al", 0.4869, 0.0528, 0.4164], ["In", 0.7144, 0.2277, 0.389], ["Al", 0.4691, 0.5816, 0.4307], ["In", 0.7466, 0.7992, 0.3993], ["As", 0.076, 0.3869, 0.362], ["As", 0.3883, 0.1286, 0.3618], ["As", 0.1111, 0.8897, 0.3675], ["As", 0.3895, 0.6312, 0.3686], ["As", 0.5924, 0.3879, 0.3645], ["As", 0.8841, 0.1183, 0.3601], ["As", 0.5952, 0.8943, 0.3597], ["As", 0.8816, 0.6411, 0.3693], ["Al", 0.9964, 0.2476, 0.3211], ["In", 0.2499, 0.997, 0.323], ["Al", 0.0026, 0.7553, 0.3251], ["In", 0.2452, 0.4977, 0.326], ["Al", 0.5057, 0.2571, 0.3215], ["In", 0.7469, 0.9934, 0.3208], ["Al", 0.5029, 0.7508, 0.3232], ["In", 0.747, 0.4954, 0.3259], ["As", 0.1142, 0.125, 0.2824], ["As", 0.3858, 0.375, 0.2824], ["As", 0.1142, 0.625, 0.2824], ["As", 0.3858, 0.875, 0.2824], ["As", 0.6142, 0.125, 0.2824], ["As", 0.8858, 0.375, 0.2824], ["As", 0.6142, 0.625, 0.2824], ["As", 0.8858, 0.875, 0.2824], ["Al", 0.0, 0.0, 0.2421], ["In", 0.25, 0.25, 0.2421], ["Al", 0.0, 0.5, 0.2421], ["In", 0.25, 0.75, 0.2421], ["Al", 0.5, 0.0, 0.2421], ["In", 0.75, 0.25, 0.2421], ["Al", 0.5, 0.5, 0.2421], ["In", 0.75, 0.75, 0.2421], ["As", 0.1142, 0.375, 0.2017], ["As", 0.3858, 0.125, 0.2017], ["As", 0.1142, 0.875, 0.2017], ["As", 0.3858, 0.625, 0.2017], ["As", 0.6142, 0.375, 0.2017], ["As", 0.8858, 0.125, 0.2017], ["As", 0.6142, 0.875, 0.2017], ["As", 0.8858, 0.625, 0.2017], ["Al", 0.0, 0.25, 0.1614], ["In", 0.25, 0.0, 0.1614], ["Al", 0.0, 0.75, 0.1614], ["In", 0.25, 0.5, 0.1614], ["Al", 0.5, 0.25, 0.1614], ["In", 0.75, 0.0, 0.1614], ["Al", 0.5, 0.75, 0.1614], ["In", 0.75, 0.5, 0.1614], ["As", 0.1142, 0.125, 0.121], ["As", 0.3858, 0.375, 0.121], ["As", 0.1142, 0.625, 0.121], ["As", 0.3858, 0.875, 0.121], ["As", 0.6142, 0.125, 0.121], ["As", 0.8858, 0.375, 0.121], ["As", 0.6142, 0.625, 0.121], ["As", 0.8858, 0.875, 0.121], ["Al", 0.0003, 0.0011, 0.0807], ["In", 0.2631, 0.2409, 0.081], ["Al", 0.9937, 0.5081, 0.0837], ["In", 0.2436, 0.7598, 0.0799], ["Al", 0.5057, 0.9958, 0.0786], ["In", 0.7539, 0.2429, 0.0797], ["Al", 0.502, 0.4944, 0.079], ["In", 0.7457, 0.7497, 0.0807], ["As", 0.1129, 0.3755, 0.0512], ["As", 0.3887, 0.1179, 0.0348], ["As", 0.1025, 0.8783, 0.037], ["As", 0.3762, 0.6219, 0.0415], ["As", 0.6196, 0.3618, 0.035], ["As", 0.8939, 0.1221, 0.0363], ["As", 0.6082, 0.8633, 0.0373], ["As", 0.8981, 0.6376, 0.0417], ["Al", 0.0172, 0.2693, 0.0044], ["In", 0.2016, 0.0453, 0.9988], ["Al", 0.0215, 0.7372, 0.985], ["In", 0.2256, 0.4968, 0.0054], ["Al", 0.534, 0.2086, 0.9942], ["In", 0.8037, 0.9312, 0.0075], ["Al", 0.4632, 0.7178, 0.99], ["In", 0.7885, 0.48, 0.0078], ["O", 0.7803, 0.1737, 0.9374], ["O", 0.9392, 0.8111, 0.5618], ["O", 0.5837, 0.5915, 0.9146], ["P", 0.1513, 0.0664, 0.6168], ["O", 0.6704, 0.8455, 0.4496], ["O", 0.3216, 0.7844, 0.782], ["P", 0.2076, 0.1137, 0.7861], ["O", 0.8995, 0.8123, 0.9704], ["P", 0.0886, 0.7281, 0.7477], ["O", 0.0198, 0.0295, 0.9464], ["O", 0.3423, 0.5546, 0.4547], ["O", 0.7301, 0.4161, 0.4902], ["O", 0.4009, 0.6284, 0.8863], ["O", 0.2859, 0.7971, 0.9078], ["P", 0.6758, 0.6478, 0.9435], ["P", 0.0718, 0.2625, 0.7439], ["O", 0.8844, 0.8812, 0.8953], ["O", 0.4728, 0.2434, 0.8372], ["P", 0.8688, 0.2205, 0.4575], ["O", 0.2325, 0.3619, 0.6819], ["O", 0.4929, 0.2694, 0.9517], ["Be", 0.218, 0.7736, 0.8131], ["P", 0.9931, 0.7842, 0.5272], ["O", 0.7704, 0.0102, 0.8524], ["Be", 0.8464, 0.1887, 0.7427], ["P", 0.2588, 0.8395, 0.949], ["O", 0.3266, 0.8218, 0.5309], ["O", 0.251, 0.7023, 0.8471], ["P", 0.5443, 0.8334, 0.457], ["O", 0.2456, 0.9669, 0.9471], ["O", 0.1603, 0.2077, 0.6391], ["P", 0.9809, 0.8584, 0.4524], ["O", 0.428, 0.4389, 0.9167], ["O", 0.8212, 0.1924, 0.7019], ["O", 0.9918, 0.8154, 0.7349], ["P", 0.6323, 0.2415, 0.7604], ["O", 0.0595, 0.0105, 0.6364], ["O", 0.8851, 0.908, 0.4276], ["O", 0.8729, 0.5, 0.7466], ["O", 0.6818, 0.5517, 0.7673], ["P", 0.2394, 0.7556, 0.5095], ["O", 0.6043, 0.8798, 0.703], ["O", 0.6382, 0.5366, 0.6986], ["Be", 0.1631, 0.2757, 0.9442], ["O", 0.2689, 0.5219, 0.7498], ["O", 0.1809, 0.8996, 0.8296], ["P", 0.4272, 0.3432, 0.532], ["O", 0.9371, 0.8515, 0.4933], ["O", 0.3356, 0.4306, 0.5335], ["O", 0.7493, 0.1948, 0.7702], ["O", 0.6296, 0.3226, 0.8005], ["O", 0.1087, 0.735, 0.7877], ["O", 0.9926, 0.655, 0.5147], ["O", 0.7382, 0.738, 0.9225], ["O", 0.7525, 0.959, 0.9496], ["P", 0.7022, 0.1742, 0.686], ["P", 0.4195, 0.2358, 0.7978], ["O", 0.3811, 0.3902, 0.6329], ["O", 0.4627, 0.3025, 0.5693], ["O", 0.0496, 0.5837, 0.9775], ["O", 0.4678, 0.9128, 0.4331], ["O", 0.0165, 0.7404, 0.4408], ["O", 0.3994, 0.1225, 0.4516], ["O", 0.6046, 0.3966, 0.8655], ["Be", 0.0003, 0.5015, 0.7388], ["O", 0.711, 0.0386, 0.6722], ["O", 0.197, 0.5975, 0.9069], ["O", 0.5156, 0.1782, 0.7727], ["O", 0.6728, 0.1938, 0.8547], ["P", 0.8257, 0.3657, 0.5174], ["O", 0.7166, 0.8472, 0.6454], ["O", 0.784, 0.3085, 0.5497], ["O", 0.7879, 0.649, 0.4921], ["O", 0.5725, 0.497, 0.4535], ["O", 0.1322, 0.2046, 0.9816], ["O", 0.1313, 0.4082, 0.9544], ["O", 0.5361, 0.3984, 0.5138], ["Be", 0.4287, 0.292, 0.6092], ["O", 0.2769, 0.3792, 0.4261], ["P", 0.2348, 0.484, 0.4457], ["P", 0.71, 0.9133, 0.6825], ["O", 0.0626, 0.3865, 0.7385], ["O", 0.3726, 0.3379, 0.7819], ["P", 0.373, 0.0886, 0.6519], ["P", 0.7023, 0.0791, 0.9435], ["O", 0.6266, 0.359, 0.7375], ["O", 0.4886, 0.5145, 0.7502], ["O", 0.3896, 0.6802, 0.7238], ["O", 0.9744, 0.9613, 0.8382], ["O", 0.0567, 0.6157, 0.7319], ["O", 0.9702, 0.1967, 0.7558], ["P", 0.016, 0.4739, 0.9542], ["O", 0.1219, 0.8137, 0.5237], ["O", 0.2356, 0.6343, 0.5231], ["O", 0.7269, 0.6894, 0.5992], ["O", 0.1279, 0.1016, 0.8212], ["O", 0.6588, 0.2405, 0.6558], ["Be", 0.6446, 0.1527, 0.4628], ["O", 0.6034, 0.7009, 0.9738], ["O", 0.1697, 0.2368, 0.7723], ["O", 0.9556, 0.4946, 0.9201], ["Be", 0.8242, 0.8367, 0.935], ["O", 0.36, 0.3993, 0.9824], ["O", 0.82, 0.8831, 0.7041], ["P", 0.4367, 0.1204, 0.4917], ["P", 0.8844, 0.9804, 0.871], ["O", 0.5957, 0.287, 0.4573], ["O", 0.619, 0.1656, 0.7205], ["O", 0.559, 0.0135, 0.8399], ["P", 0.6459, 0.0634, 0.8628], ["O", 0.743, 0.5483, 0.9566], ["Be", 0.4115, 0.9062, 0.5152], ["P", 0.3871, 0.3425, 0.9466], ["O", 0.9281, 0.0955, 0.8869], ["O", 0.2738, 0.0182, 0.6363], ["O", 0.116, 0.2066, 0.7067], ["O", 0.9431, 0.532, 0.4606], ["O", 0.174, 0.095, 0.5789], ["O", 0.1531, 0.7759, 0.9613], ["Be", 0.2505, 0.5099, 0.5134], ["O", 0.4226, 0.1717, 0.6258], ["O", 0.6288, 0.0529, 0.9047], ["O", 0.9427, 0.3901, 0.9822], ["P", 0.5994, 0.3, 0.8414], ["O", 0.2454, 0.7722, 0.4684], ["P", 0.04, 0.097, 0.9136], ["P", 0.106, 0.9877, 0.8439], ["O", 0.1224, 0.0199, 0.8842], ["P", 0.8926, 0.584, 0.4954], ["O", 0.3802, 0.8838, 0.7226], ["P", 0.8587, 0.8247, 0.7423], ["O", 0.5072, 0.7134, 0.4462], ["O", 0.8892, 0.717, 0.651], ["O", 0.8077, 0.7019, 0.7377], ["O", 0.8288, 0.3028, 0.4285], ["O", 0.5174, 0.8581, 0.4969], ["O", 0.1964, 0.7752, 0.7258], ["P", 0.205, 0.2363, 0.6764], ["O", 0.6136, 0.0961, 0.9739], ["O", 0.6225, 0.1078, 0.422], ["P", 0.6136, 0.4935, 0.7349], ["O", 0.235, 0.5507, 0.6477], ["O", 0.329, 0.1356, 0.8031], ["O", 0.3905, 0.2426, 0.507], ["O", 0.892, 0.4804, 0.5243], ["O", 0.8273, 0.8942, 0.7733], ["P", 0.2686, 0.6765, 0.8868], ["P", 0.3733, 0.5469, 0.7306], ["O", 0.5638, 0.1123, 0.4956], ["P", 0.3234, 0.7859, 0.7414], ["O", 0.7751, 0.1475, 0.4731], ["O", 0.0852, 0.2144, 0.9118], ["O", 0.3632, 0.8162, 0.9731], ["O", 0.9708, 0.1494, 0.4453], ["O", 0.3768, 0.0326, 0.5148], ["P", 0.7884, 0.739, 0.6294], ["Be", 0.4796, 0.9237, 0.6995], ["O", 0.3118, 0.1617, 0.6854], ["O", 0.4116, 0.6119, 0.9556], ["O", 0.8515, 0.6338, 0.8026], ["O", 0.0704, 0.9499, 0.4482], ["O", 0.4585, 0.0139, 0.6702], ["P", 0.4551, 0.5677, 0.9199], ["O", 0.3942, 0.4912, 0.6917], ["O", 0.1538, 0.5632, 0.4226], ["P", 0.8116, 0.5947, 0.7672], ["O", 0.2001, 0.0246, 0.7588], ["P", 0.6061, 0.3968, 0.4763], ["P", 0.3088, 0.4585, 0.6585], ["O", 0.1784, 0.4577, 0.4822], ["O", 0.9107, 0.299, 0.4915], ["O", 0.2918, 0.2779, 0.929]]}, "definitions": "The barrier for holes is the channel's valence edge less the insulator's, and that for electrons is the insulator's conduction edge less the channel's. By our own rule, the glass's valence edge passes over one filled level for every 20 anions, which in oxides usually puts it 0.2 to 0.7 eV under the highest, and with nitrogen can put it further. Its conduction edge passes over up to as many empty levels that are spread over fewer than ten atoms.", "run_times": ["r²SCAN and HSE06 on the channel's crystal in our DFT code (8 atoms): 322 s on 16 vCPUs (Intel Xeon).", "melt, quench and vibrations of the glass with PET-MAD, 6 runs (112 atoms): 1,100 to 1,653 s each on 4 vCPUs (Intel Xeon).", "r²SCAN relaxation of the glass in our DFT code, 6 runs (112 atoms): 494 to 1,144 s each on 16 vCPUs (AMD EPYC, Intel Xeon).", "levels of the glass in our DFT code, once with HSE06 and twice with dielectric-dependent PBE0, 6 runs (112 atoms): 180 to 362 s each on 16 vCPUs (AMD EPYC, Intel Xeon).", "melt and quench of the insulator on the channel with PET-MAD, 10 runs (260 atoms): 673 to 1,582 s each on 16 vCPUs (AMD EPYC, Intel Xeon).", "r²SCAN relaxation of the stack in our DFT code, 10 runs (260 atoms): 353 to 627 s each on 16 vCPUs (AMD EPYC, Intel Xeon)."]}